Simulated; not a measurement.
{"material": "amorphous Si₆₁Zr₃₉ oxide", "nominal_atomic_percent": {"O": 66.67, "Si": 20.33, "Zr": 13.0}, "how_its_cells_were_made": "The learned potential PET-MAD-S 1.6 cooled 6 melts of about 100 atoms (starting temperature 3700 to 4200 K) at 82 to 93 K/ps, with its pressure corrected to DFT's, to 45% of their starting temperature, and then to 300 K in a few ps. VASP, in r²SCAN+rVV10 without spin, then relaxed each glass's atoms and volume at 0 K. Springs kept the hot anions from pairing. So fast a quench leaves more disorder than a real glass has, and the composition may really crystallise or unmix.", "cell": "Number 1 of 6. One cell's values scatter about the glass's.", "atoms_in_the_cell": {"O": 66, "Si": 20, "Zr": 13}, "structure": {"method": "A learned potential's quench, last relaxed in r²SCAN+rVV10 by our DFT code.", "cubic_cell_side_angstrom": 11.091, "positions_angstrom": {"O": [[6.37, 6.9, 3.69], [5.81, 9.32, 7.29], [5.47, 4.67, 8.48], [2.93, 0.95, 10.37], [7.11, 6.99, 10.48], [11.0, 1.84, 5.75], [6.45, 8.58, 1.33], [5.35, 10.09, 10.46], [6.66, 0.44, 8.24], [7.81, 5.22, 2.25], [3.61, 5.99, 10.6], [3.38, 10.6, 8.21], [6.09, 0.5, 4.52], [5.15, 7.45, 8.76], [8.8, 7.87, 2.6], [6.94, 4.56, 4.62], [4.35, 2.3, 8.25], [2.43, 2.08, 5.64], [3.73, 4.38, 6.53], [10.55, 10.58, 9.57], [3.63, 3.09, 1.32], [1.72, 5.11, 3.57], [10.23, 6.43, 7.42], [9.37, 1.69, 7.85], [1.15, 3.94, 6.92], [0.17, 1.9, 0.05], [10.1, 9.78, 1.11], [5.83, 4.07, 0.25], [8.53, 9.67, 7.9], [1.81, 6.3, 5.8], [8.55, 2.75, 5.49], [9.88, 5.95, 0.88], [2.28, 3.84, 9.84], [10.17, 8.1, 10.24], [1.08, 10.75, 2.44], [1.03, 7.28, 1.43], [10.67, 8.72, 6.08], [10.84, 6.83, 4.14], [9.19, 3.42, 0.88], [2.04, 7.96, 3.85], [8.02, 7.26, 8.06], [1.28, 2.57, 2.74], [8.76, 0.24, 5.79], [10.05, 10.11, 3.73], [6.08, 3.05, 6.5], [5.79, 11.01, 1.86], [8.05, 4.72, 7.07], [1.21, 1.41, 7.99], [5.71, 7.0, 6.2], [3.82, 0.83, 3.27], [8.65, 1.25, 10.82], [10.3, 4.35, 3.02], [0.99, 4.58, 1.15], [0.92, 6.09, 10.18], [1.05, 9.17, 8.06], [5.87, 2.38, 2.51], [9.86, 1.13, 2.1], [1.86, 10.51, 5.17], [2.47, 5.91, 8.19], [8.31, 6.77, 5.53], [3.87, 9.22, 1.44], [3.46, 8.25, 6.66], [1.33, 9.61, 11.0], [7.34, 8.96, 5.04], [8.0, 9.62, 10.44], [5.19, 4.86, 2.61]], "Si": [[6.82, 7.42, 5.13], [1.21, 2.32, 6.66], [5.13, 3.55, 1.62], [10.51, 10.77, 2.37], [1.31, 6.53, 4.24], [9.27, 4.72, 1.81], [5.43, 0.91, 3.08], [9.45, 1.63, 6.23], [8.69, 6.18, 7.07], [7.4, 3.76, 5.92], [4.86, 3.59, 7.45], [2.29, 5.09, 6.82], [5.38, 9.72, 0.97], [9.76, 1.93, 0.66], [0.8, 4.09, 2.73], [4.89, 7.96, 7.24], [10.82, 9.48, 10.76], [6.56, 5.35, 3.28], [2.36, 5.46, 9.73], [0.41, 6.06, 0.6]], "Zr": [[2.08, 2.58, 0.21], [6.94, 10.71, 6.1], [1.63, 10.94, 9.11], [2.04, 8.94, 1.9], [9.51, 8.3, 4.35], [1.68, 8.87, 6.09], [8.58, 0.36, 9.09], [6.91, 8.66, 9.07], [4.69, 0.54, 9.13], [10.17, 8.39, 8.03], [8.27, 8.07, 0.73], [2.07, 1.05, 4.02], [5.53, 5.68, 10.13]]}}, "density": {"method": "The volume that VASP's r²SCAN+rVV10 gave after the learned potential's quench.", "known_error": "It was 4% from the measured density (root mean square) in 45 oxide glasses and dense films.", "g_per_cm3": 3.41}, "thermal_conductivity": {"method": "Calculated by the harmonic theory of Allen and Feldman, in r²SCAN+rVV10 without spin, by our plane-wave PAW DFT code. That relaxed the cell's atoms again at its volume, to 0.003 eV/Å, and found its force constants by perturbation theory, at 500 eV and Γ. They were interpolated to 4×4×4 wavevectors, with the long-ranged forces of the Born charges. A mode's diffusivity sums its couplings to the others by the heat flux, and we gave that sum's delta function a Gaussian's standard deviation of 1.3 meV, which is four spacings of the lower half of the modes. The modes have Bose–Einstein statistics, and the structure is frozen at every temperature. Anharmonicity, the long free paths of sound waves, any electrons' heat and a film's interfaces are left out.", "known_error": "It usually reads low, and it failed its check on films. For about 55 bulk oxide glasses at room temperature, it gave a median 0.8 of the measured value, and 0.65 to 1.1 for eight in ten. About a quarter of those were measured as diffusivities, which we multiplied by our own heat capacities. For 19 oxide and nitride films the median was 0.8 too, but that range was 0.5 to 1.6, and it predicted the changes between one laboratory's films no better than assuming none. In–Zn and In–Ga–Zn oxides read 0.45 to 0.75, and no oxide of Hf or Zr could be checked. Other temperatures are nearly unchecked, and the cold values can be much lower still, as Si₃N₄'s was at 100 K.", "at_300_k_w_per_m_k": 0.777, "along_x_y_and_z_at_300_k_w_per_m_k": [0.775, 0.75, 0.807], "by_temperature_w_per_m_k": {"100 K": 0.408, "150 K": 0.552, "200 K": 0.652, "250 K": 0.724, "300 K": 0.777, "400 K": 0.851, "500 K": 0.897, "600 K": 0.927}}, "dielectric_response": {"method": "Perturbation theory in r²SCAN+rVV10 by our DFT code, on a shifted 2×2×2 mesh, with the ions' part from the harmonic modes at Γ. One soft mode can dominate that part in a cell.", "known_error": "These weren't themselves checked against measurements. In 356 oxide cells both constants were a median 2% above those of a method in VASP, whose static constant erred by about 25% against measured oxides. That one was 1.6 to 1.8 times too high for five of nine films with much La or Zr, and only 0.4 to 0.6 of the four highest measured constants, those of Nb₂O₅, SrTa₂O₆, LaLuO₃ and a bismuth borate.", "electronic_dielectric_constant": 3.0, "static_dielectric_constant": 9.32, "mean_born_charges_e": {"O": -1.97, "Si": 3.48, "Zr": 4.65}}, "run_times": ["r²SCAN+rVV10 relaxation, perturbation theory with a field and Allen–Feldman sums in our DFT code (99 atoms): 451 s on 16 vCPUs (AMD EPYC)."]}